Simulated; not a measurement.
{"formula": "Pb3Zr2TiO9", "space_group": "Cm", "property": "spontaneous polarisation and its reversal", "method": {"name": "r²SCAN, by the Berry phase along a path from a relaxed non-polar structure, at 0 K", "program": "The DFT code, with our own scripts for that structure, the path, the branch and the barrier", "known_error": "In our tests on 22 ferroelectric phases, the polarisation at 0 K was typically 28% from the one measured at finite temperature and usually too high, by half or more in all five with barriers under 5 meV per atom. At worst it was 6.6 times the measured one in SrBi₂Ta₂O₉ and 3.5 times in Sn₂P₂S₆, or 1.9 and 2.3 times other published values, which we took up only after seeing those misses. No measurement tests the barrier or the field."}, "notes": ["The polarisation is the change from the reference, a non-polar structure halfway to the reversed crystal, on the one branch that the Berry phase follows over 7 points of a path from there to the crystal, which are interpolated and not relaxed. It is the charge that this route carries, and one that moves other atoms, or turns whole molecules, can give another size or the opposite sign.", "The components add as vectors along the cell's oblique axes, and so aren't projections.", "The reference was relaxed with its symmetry held, and is given with its own axes, origin and order of sites.", "The shifts of the crystal's sites run from the reference to the crystal, and are measured from the mean of the O atoms.", "The reference is the top of the path. Another route could be easier.", "The ideal field comes from the path's steepest slope of the energy against the polarisation, with the whole crystal turning over at once. Real crystals switch at far lower fields, by moving the walls between domains, if they don't break down first.", "Where a cation has a lone pair, as Pb, Bi and Sn can, r²SCAN can greatly overstate the polar distortion, as it did in PbTiO₃ and Sn₂P₂S₆.", "The values leave out spin–orbit coupling.", "The remaining notes are on the crystal's structure and ground state.", "In a wide-gap oxide of Ti, V, Nb, Ta, Mo or W, the gap in r²SCAN is typically 0 to 15% below the measured edge of absorption, by our tests.", "With spin–orbit coupling a gap in r²SCAN is usually too narrow, so it needn't be nearer the real one than the gap without."], "values": {"spontaneous_polarisation_μC_per_cm2": 82.5, "switching_barrier_upper_bound_meV_per_atom": 46.8, "polar_well_depth_upper_bound_meV_per_atom": 46.8, "ideal_switching_field_upper_bound_MV_per_cm": 11.9, "its_components_along_the_axes_μC_per_cm2": {"a": 75.3, "c": -32.7}, "quanta_between_branches_μC_per_cm2": {"a": 45.1, "c": 92.1}, "shifts_along_the_polarisation_Å": {"Pb1": 0.88, "Pb2": 0.62, "Pb3": 0.33, "Zr1": 0.28, "Zr2": 0.22, "Ti": 0.38, "O1": -0.15, "O2": 0.09, "O3": -0.01, "O4": 0.0, "O5": -0.06, "O6": 0.1}, "reference_band_gap_eV": 1.96, "reference_energy_above_the_crystal_meV_per_atom": 46.8, "reference_structure": {"space_group": "C2/m", "cell": {"a": 5.834, "b": 5.793, "c": 12.237, "beta": 90.44}, "sites": [["Pb", "2a", 0, 0, 0], ["Pb", "4i", 0.0532, 0, 0.3452], ["Zr", "4i", 0.4959, 0, 0.8303], ["Ti", "2d", 0, 0.5, 0.5], ["O", "2b", 0, 0.5, 0], ["O", "4f", 0.25, 0.25, 0.5], ["O", "4i", 0.4798, 0, 0.3441], ["O", "8j", 0.235, 0.2388, 0.1696]]}}, "structure": {"cell": {"a": 5.96, "b": 5.84, "c": 12.179, "beta": 90.65}, "sites": [["Pb", "2a", 0, 0, 0], ["Pb", "2a", 0.0036, 0, 0.3425], ["Pb", "2a", 0.0024, 0, 0.6864], ["Zr", "2a", 0.4472, 0, 0.1843], ["Zr", "2a", 0.4486, 0, 0.5276], ["Ti", "2a", 0.4715, 0, 0.8564], ["O", "2a", 0.3997, 0, 0.0159], ["O", "2a", 0.403, 0, 0.7053], ["O", "2a", 0.4046, 0, 0.3602], ["O", "4b", 0.1586, 0.2517, 0.8633], ["O", "4b", 0.1656, 0.2363, 0.1965], ["O", "4b", 0.1679, 0.2369, 0.5393]], "relaxed_in": "r²SCAN", "starting_structure": "a calculated one from the Materials Project"}, "ground_state": {"method": "r²SCAN", "program": "dft", "energy_above_hull_meV_per_atom": 32, "magnetic_order": "none"}, "notes_on_the_results": {"notes": ["The path has a gap at every point that was calculated."]}, "run_times": {"this_property": ["r²SCAN relaxation (15 atoms, 50 k-points, 14 steps): 13 s on 16 vCPUs (AMD EPYC).", "r²SCAN single point (15 atoms, 196 k-points): 7 s on 16 vCPUs (AMD EPYC).", "r²SCAN single point with band energies (15 atoms, 50 k-points, bands at 78 k-points): 8 s on 16 vCPUs (AMD EPYC).", "r²SCAN single point with band energies (15 atoms, 50 k-points, bands at 10 k-points): 9 s on 4 vCPUs (AMD EPYC).", "r²SCAN single point with Berry-phase polarisation, 7 runs (15 atoms, 192 k-points): 30 to 38 s each on 16 vCPUs (AMD EPYC), summing to 4.2 min.", "Together these used 74 vCPU-minutes."]}}